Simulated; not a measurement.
{"formula": "Cs(H3PO4)(H2PO4)", "space_group": "P2_1/c", "property": "electric field gradients and quadrupole couplings", "method": {"name": "r²SCAN", "program": "dft", "known_error": "In our tests on 74 crystals, 83 quadrupole couplings of various elements lay typically 10% from the measured ones, and within 25% four times in five, though small ones can be far off."}, "notes": ["The gradients are for atoms at rest. Vzz is the tensor's principal value of largest size. A coupling is the size of eQVzz/h, for the isotope's tabulated quadrupole moment Q (Stone, IAEA, INDC(NDS)-0833, 2021). A site's number counts its element's sites in the structure's order.", "Our tests had no ²H. Where water or a CH₃, NH₃ or NH₄ group turns, a measured coupling is an average, and can be far smaller.", "The remaining notes are on the crystal's structure and ground state.", "The gap in r²SCAN is typically 20 to 30% too narrow, by our tests."], "caution": "Some of these results are doubtful; see the notes after them.", "structure": {"cell": {"a": 10.891, "b": 7.775, "c": 9.516, "beta": 96.22}, "sites": [["Cs", "4e", 0.2332, 0.1794, 0.0516], ["H", "4e", 0.0593, 0.5109, 0.84], ["H", "4e", 0.0968, 0.7335, 0.5241], ["H", "4e", 0.2637, 0.5511, 0.2044], ["H", "4e", 0.4244, 0.703, 0.464], ["H", "4e", 0.4299, 0.5134, 0.8288], ["P", "4e", 0.0722, 0.6875, 0.2409], ["P", "4e", 0.4396, 0.6975, 0.1791], ["O", "4e", 0.0592, 0.1172, 0.3172], ["O", "4e", 0.0609, 0.7026, 0.8702], ["O", "4e", 0.1127, 0.6877, 0.6239], ["O", "4e", 0.1611, 0.5376, 0.2664], ["O", "4e", 0.3472, 0.5489, 0.1501], ["O", "4e", 0.4214, 0.6592, 0.5639], ["O", "4e", 0.4322, 0.7143, 0.8188], ["O", "4e", 0.4301, 0.1167, 0.3344]], "relaxed_in": "r²SCAN", "starting_structure": "a calculated one from the Materials Cloud three-dimensional crystals database, as copied in the data set Massive Atomic Diversity"}, "values": {"sites": {"Cs": {"Vzz_1e21_V_per_m2": 3.02, "asymmetry": 0.17, "isotope": "133Cs", "quadrupole_coupling_size_MHz": 0.25, "highest_NQR_line_MHz": 0.054}, "H1": {"Vzz_1e21_V_per_m2": 2.17, "asymmetry": 0.11, "isotope": "2H", "quadrupole_coupling_size_MHz": 0.15, "highest_NQR_line_MHz": 0.117}, "H2": {"Vzz_1e21_V_per_m2": 2.36, "asymmetry": 0.15, "isotope": "2H", "quadrupole_coupling_size_MHz": 0.163, "highest_NQR_line_MHz": 0.128}, "H3": {"Vzz_1e21_V_per_m2": 0.98, "asymmetry": 0.2, "isotope": "2H", "quadrupole_coupling_size_MHz": 0.068, "highest_NQR_line_MHz": 0.054}, "H4": {"Vzz_1e21_V_per_m2": 2.31, "asymmetry": 0.15, "isotope": "2H", "quadrupole_coupling_size_MHz": 0.16, "highest_NQR_line_MHz": 0.126}, "H5": {"Vzz_1e21_V_per_m2": 2.37, "asymmetry": 0.11, "isotope": "2H", "quadrupole_coupling_size_MHz": 0.164, "highest_NQR_line_MHz": 0.127}, "P1": {"Vzz_1e21_V_per_m2": -3.25, "asymmetry": 0.86}, "P2": {"Vzz_1e21_V_per_m2": -2.37, "asymmetry": 0.55}, "O1": {"Vzz_1e21_V_per_m2": 11.0, "asymmetry": 0.74, "Vzz_axis": "at 37° to the line to its nearest atom, an H", "isotope": "17O", "quadrupole_coupling_size_MHz": 6.8, "highest_NQR_line_MHz": 1.88}, "O2": {"Vzz_1e21_V_per_m2": 8.34, "asymmetry": 0.46, "Vzz_axis": "towards a neighbouring P", "isotope": "17O", "quadrupole_coupling_size_MHz": 5.17, "highest_NQR_line_MHz": 1.49}, "O3": {"Vzz_1e21_V_per_m2": 11.4, "asymmetry": 0.78, "Vzz_axis": "at 35° to the line to its nearest atom, an H", "isotope": "17O", "quadrupole_coupling_size_MHz": 7.04, "highest_NQR_line_MHz": 1.93}, "O4": {"Vzz_1e21_V_per_m2": 8.45, "asymmetry": 0.46, "Vzz_axis": "towards a neighbouring P", "isotope": "17O", "quadrupole_coupling_size_MHz": 5.23, "highest_NQR_line_MHz": 1.51}, "O5": {"Vzz_1e21_V_per_m2": 10.2, "asymmetry": 0.56, "Vzz_axis": "at 41° to the line to its nearest atom, an H", "isotope": "17O", "quadrupole_coupling_size_MHz": 6.33, "highest_NQR_line_MHz": 1.8}, "O6": {"Vzz_1e21_V_per_m2": 11.1, "asymmetry": 0.8, "Vzz_axis": "at 37° to the line to its nearest atom, an H", "isotope": "17O", "quadrupole_coupling_size_MHz": 6.9, "highest_NQR_line_MHz": 1.89}, "O7": {"Vzz_1e21_V_per_m2": 8.52, "asymmetry": 0.39, "Vzz_axis": "towards a neighbouring P", "isotope": "17O", "quadrupole_coupling_size_MHz": 5.27, "highest_NQR_line_MHz": 1.54}, "O8": {"Vzz_1e21_V_per_m2": 11.4, "asymmetry": 0.74, "Vzz_axis": "at 36° to the line to its nearest atom, an H", "isotope": "17O", "quadrupole_coupling_size_MHz": 7.05, "highest_NQR_line_MHz": 1.95}}}, "ground_state": {"method": "r²SCAN", "program": "dft", "energy_above_hull_meV_per_atom": 0, "magnetic_order": "none"}, "notes_on_the_results": {"notes": ["By Löwdin's projections, O3's p orbital along the axis of Vzz holds 1.47 electrons, and the two across it 1.80 each on average; O6's p orbital along the axis of Vzz holds 1.47 electrons, and the two across it 1.79 each on average; O8's p orbital along the axis of Vzz holds 1.47 electrons, and the two across it 1.79 each on average. These counts move charge from anions to cations, so they compare only between sites with like neighbours, and to about 0.03 electron. In our tests such counts followed large changes of a gradient, but not always those of about 10%.", "Where the asymmetry is near 1, Vzz's sign and axis say little.", "The remaining notes are on the crystal's structure and ground state.", "Learned potentials relaxed some other structures of this formula and put them higher, and DFT didn't calculate them, so one may still be lower."]}, "run_times": {"this_property": ["r²SCAN single point with electric field gradients (64 atoms, 54 k-points): 20 s on 16 vCPUs (AMD EPYC).", "r²SCAN single point (64 atoms, 54 k-points): 34 s on 16 vCPUs (AMD EPYC).", "Together these used 14 vCPU-minutes."]}}